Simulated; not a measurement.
{"formula": "Cs2Li3GaSe4", "space_group": "Ibam", "property": "electric field gradients and quadrupole couplings", "method": {"name": "r²SCAN+rVV10", "program": "dft", "known_error": "In our tests on 74 crystals, 83 quadrupole couplings of various elements lay typically 10% from the measured ones, and within 25% four times in five, though small ones can be far off."}, "notes": ["The gradients are for atoms at rest. Vzz is the tensor's principal value of largest size. A coupling is the size of eQVzz/h, for the isotope's tabulated quadrupole moment Q (Stone, IAEA, INDC(NDS)-0833, 2021). A site's number counts its element's sites in the structure's order.", "The remaining notes are on the crystal's structure and ground state.", "The gap in r²SCAN+rVV10 is typically 20 to 30% too narrow, by our tests."], "caution": "Some of these results are doubtful; see the notes after them.", "structure": {"cell": {"a": 6.039, "b": 12.037, "c": 14.352}, "sites": [["Cs", "8j", 0.2369, 0.1266, 0], ["Li", "4a", 0, 0, 0.25], ["Li", "8g", 0, 0.2434, 0.25], ["Ga", "4b", 0.5, 0, 0.25], ["Se", "16k", 0.2313, 0.381, 0.154]], "relaxed_in": "r²SCAN+rVV10", "starting_structure": "a guess, made by putting other elements into another crystal's structure, and relaxing or resizing it with learned potentials"}, "values": {"sites": {"Cs": {"Vzz_1e21_V_per_m2": -2.59, "asymmetry": 0.65, "isotope": "133Cs", "quadrupole_coupling_size_MHz": 0.215, "highest_NQR_line_MHz": 0.044}, "Li1": {"Vzz_1e21_V_per_m2": 0.011, "asymmetry": 0.9, "isotope": "7Li", "quadrupole_coupling_size_MHz": 0.011, "highest_NQR_line_MHz": 0.006}, "Li2": {"Vzz_1e21_V_per_m2": 0.044, "asymmetry": 0.53, "isotope": "7Li", "quadrupole_coupling_size_MHz": 0.042, "highest_NQR_line_MHz": 0.022}, "Ga": {"Vzz_1e21_V_per_m2": 0.81, "asymmetry": 0.34, "Vzz_axis": "along c", "isotope": "69Ga", "quadrupole_coupling_size_MHz": 3.36, "highest_NQR_line_MHz": 1.71}, "Se": {"Vzz_1e21_V_per_m2": 21.2, "asymmetry": 0.07}}}, "ground_state": {"method": "r²SCAN+rVV10", "program": "dft", "energy_above_hull_meV_per_atom": 0, "magnetic_order": "none"}, "notes_on_the_results": {"notes": ["By Löwdin's projections, Ga's p orbital along the axis of Vzz holds 0.59 electrons, and the two across it 0.64 each on average. These counts move charge from anions to cations, so they compare only between sites with like neighbours, and to about 0.03 electron. In our tests an imbalance of under 0.2 electron followed the gradient poorly.", "Where the asymmetry is near 1, Vzz's sign and axis say little."]}, "run_times": {"this_property": ["r²SCAN+rVV10 single point with electric field gradients (20 atoms, 81 k-points): 16 s on 16 vCPUs (Intel Xeon).", "r²SCAN+rVV10 single point (20 atoms, 81 k-points): 22 s on 16 vCPUs (Intel Xeon).", "Together these used 10 vCPU-minutes."]}}